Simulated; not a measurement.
{"formula": "TlScS2", "space_group": "P6_3/mmc", "property": "band gap under pressure", "method": {"name": "r²SCAN, from cells of slightly less and more volume with the shape and atoms relaxed, at 0 K", "program": "dft", "known_error": "In our tests of r²SCAN on nine mostly stiff crystals without moments, the gap's dE/d ln V was on average 1.0 eV from the measured one and its dE/dP 7 meV per GPa, though a soft crystal's error per GPa can be many times that."}, "notes": ["The slopes leave out spin–orbit coupling, which can change them.", "The remaining notes are on the crystal's structure and ground state.", "With spin–orbit coupling a gap in r²SCAN is usually too narrow, so it needn't be nearer the real one than the gap without."], "caution": "Some of these results are doubtful; see the notes after them.", "values": {"gap_slope_with_pressure_meV_per_GPa": -9.0, "gap_slope_with_log_volume_eV": 0.5, "least_direct_gap_slope_with_log_volume_eV": 1.78, "hydrostatic_bulk_modulus_GPa": 55.5}, "structure": {"cell": {"a": 3.785, "c": 14.961}, "sites": [["Tl", "2c", "1/3", "2/3", 0.25], ["Sc", "2a", 0, 0, 0], ["S", "4f", "1/3", "2/3", 0.5945]], "relaxed_in": "r²SCAN", "starting_structure": "a calculated one from the Materials Project"}, "ground_state": {"method": "r²SCAN", "program": "dft", "energy_above_hull_meV_per_atom": 0, "band_gap_eV": 1.2, "band_gap_with_spin_orbit_eV": 0.98, "magnetic_order": "none"}, "notes_on_the_results": {"notes": ["With 2% less and more volume (steps of 0.02 in ln V), and the shape and atoms relaxed, the pressure changes by +1.16 and −1.07 GPa, which is a bulk modulus of 55.5 GPa. Each 1% of volume changes a by 0.35% and c by 0.30%.", "The r²SCAN gap changes by −11 meV when squeezed and by +9 meV when stretched, so dE/d ln V is 0.50 eV and dE/dP is −9.0 meV per GPa.", "The least direct gap changes by −37 meV when squeezed and by +34 meV when stretched, so its dE/d ln V is 1.78 eV and its dE/dP is −32.0 meV per GPa.", "A slope of under 1 eV in the volume is within the method's error, so even its sign is unsure.", "The remaining notes are on the crystal's structure and ground state.", "Without spin–orbit coupling, a narrow gap in r²SCAN of a compound of Sb, Te, Hg or Tl can be too wide as well as too narrow."]}, "run_times": {"this_property": ["r²SCAN relaxation in a fixed cell, 5 runs (8 atoms, 300 k-points): from 9 s (1 step) to 20 s (3 steps) on 4 vCPUs (AMD EPYC), summing to 68 s.", "r²SCAN single point with band energies, 3 runs (8 atoms, 72 k-points): from 8 s (bands at 26 k-points) to 8 s (bands at 25 k-points) on 4 vCPUs (AMD EPYC), summing to 24 s.", "Together these used 6.1 vCPU-minutes."]}}